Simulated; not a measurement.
{"formula": "PdSnSe4", "space_group": "C2/m", "property": "Seebeck coefficient against doping and temperature", "of": {"carriers": "holes"}, "method": {"name": "Boltzmann equation at a constant relaxation time, on r²SCAN's bands with spin–orbit coupling and without rVV10", "program": "The DFT code and BoltzTraP2 26.3.1", "known_error": "In our tests on six undoped semimetals at 300 K, it had the wrong sign in four, and missed the measured coefficients by 9 to 177 μV/K. In later tests with the DFT code on ScAs and WSi₂, whose bands overlap by over 1 eV, it had the right signs, and missed their small coefficients by up to 7 μV/K. In our tests on 18 doped crystals with gaps under 1 eV in r²SCAN, it missed 76 measured coefficients by 24 μV/K in the median, and nine in ten by under 100."}, "notes": ["BoltzTraP2 interpolated the bands from 688 k-points that symmetry leaves distinct, and misses further points near the edges by about 3 meV.", "Each mass is that of one parabolic band with as many holes and the same conductivity or Seebeck coefficient. Those are of the holes alone, and count the undoped crystal's own among them.", "The values without an axis are for grains of all orientations side by side. In so low a symmetry the axes are the conductivity's principal ones, which are found anew at each doping and temperature.", "While one sign of carrier conducts, the coefficient depends on how the relaxation time changes with energy, and not on its length. The second set of values has scattering in proportion to the density of states, which in doped crystals missed measurements by more, nearly always falling short, and sometimes had the wrong sign.", "Doping only moves the Fermi level in the static crystal's bands, which is crude at 10²¹ per cm³. Phonon drag and polarons are left out, and whether the crystal can be so doped or so heated isn't calculated."], "caution": "Some of these results are doubtful; see the notes after them.", "structure": {"cell": {"a": 11.631, "b": 3.782, "c": 6.48, "beta": 100.63}, "sites": [["Pd", "2a", 0, 0, 0], ["Sn", "2d", 0, 0.5, 0.5], ["Se", "4i", 0.1317, 0, 0.3571], ["Se", "4i", 0.3784, 0, 0.1062]], "relaxed_in": "r²SCAN+rVV10", "starting_structure": "a calculated one from the Open Quantum Materials Database"}, "values": {"net_doping_per_cm3": [1e+18, 1e+19, 1e+20, 1e+21], "seebeck_coefficient_microvolt_per_K": {"300 K": [46, 156, 58, null], "600 K": [-13, 32, 103, null], "900 K": [-13, 2, 91, 70]}, "seebeck_coefficient_with_scattering_by_density_of_states_microvolt_per_K": {"300 K": [189, 122, 25, null], "600 K": [127, 121, 53, null], "900 K": [101, 98, 69, -36]}, "seebeck_coefficient_by_axis_microvolt_per_K": {"best conducting": {"300 K": [107, 159, 54, null], "600 K": [53, 84, 97, null], "900 K": [44, 53, 96, 104]}, "second": {"300 K": [-141, 165, 68, null], "600 K": [-151, -91, 116, null], "900 K": [-107, -88, 73, 31]}, "third": {"300 K": [135, 137, 57, null], "600 K": [43, 79, 106, null], "900 K": [10, 24, 103, 78]}}, "conductivity_over_relaxation_time_1e18_per_ohm_m_s": {"300 K": [0.37, 0.9, 6.9, null], "600 K": [2.3, 2.4, 6.7, null], "900 K": [5.5, 5.6, 7.6, 31]}, "conductivity_over_relaxation_time_by_axis_1e18_per_ohm_m_s": {"best conducting": {"300 K": [0.63, 1.7, 12, null], "600 K": [3.6, 4.0, 12, null], "900 K": [8.1, 8.3, 12, 38]}, "second": {"300 K": [0.29, 0.51, 4.7, null], "600 K": [2.2, 2.1, 4.8, null], "900 K": [5.6, 5.5, 6.4, 37]}, "third": {"300 K": [0.18, 0.51, 3.9, null], "600 K": [1.1, 1.3, 3.8, null], "900 K": [2.9, 3.0, 4.2, 19]}}, "undoped_seebeck_coefficient_microvolt_per_K": {"300 K": -8, "600 K": -18, "900 K": -14}, "undoped_seebeck_coefficient_with_scattering_by_density_of_states_microvolt_per_K": {"300 K": 192, "600 K": 128, "900 K": 101}, "undoped_seebeck_coefficient_by_axis_microvolt_per_K": {"best conducting": {"300 K": 65, "600 K": 50, "900 K": 43}, "second": {"300 K": -204, "600 K": -157, "900 K": -109}, "third": {"300 K": 100, "600 K": 38, "900 K": 9}}, "undoped_conductivity_over_relaxation_time_1e18_per_ohm_m_s": {"300 K": 0.35, "600 K": 2.3, "900 K": 5.5}, "undoped_conductivity_over_relaxation_time_by_axis_1e18_per_ohm_m_s": {"best conducting": {"300 K": 0.58, "600 K": 3.6, "900 K": 8.1}, "second": {"300 K": 0.31, "600 K": 2.2, "900 K": 5.6}, "third": {"300 K": 0.16, "600 K": 1.1, "900 K": 2.9}}, "undoped_carriers_of_each_sign_per_cm3": {"300 K": 2.5e+18, "600 K": 2e+19, "900 K": 5.7e+19}, "fermi_level_below_the_valence_band_top_eV": {"300 K": [-0.01, 0.03, 0.18, null], "600 K": [0.03, 0.04, 0.17, null], "900 K": [0.07, 0.08, 0.15, 0.5]}, "conductivity_mass_in_electron_masses": {"300 K": [0.32, 0.33, 0.41, null], "600 K": [0.38, 0.38, 0.43, null], "900 K": [0.45, 0.45, 0.48, 0.9]}, "seebeck_mass_in_electron_masses": {"300 K": [0.36, 0.37, 0.42, null], "600 K": [0.4, 0.4, 0.44, null], "900 K": [0.45, 0.45, 0.47, 0.81]}, "highest_power_factor_over_relaxation_time_1e10_W_per_m_K2_s": {"300 K": 2.7, "600 K": 7.3, "900 K": 15}, "doping_at_that_power_factor_per_cm3": {"300 K": 3e+19, "600 K": 1e+20, "900 K": 1e+21}, "seebeck_coefficient_at_that_power_factor_microvolt_per_K": {"300 K": 112, "600 K": 92, "900 K": 70}, "with_a_coefficient_of_at_least_100_microvolt_per_K": {"highest_power_factor_over_relaxation_time_1e10_W_per_m_K2_s": {"600 K": 7.2, "900 K": 12}, "doping_at_that_power_factor_per_cm3": {"600 K": 1e+20, "900 K": 2e+20}, "seebeck_coefficient_at_that_power_factor_microvolt_per_K": {"600 K": 100, "900 K": 100}}, "gap_of_these_bands_eV": 0.1}, "ground_state": {"method": "r²SCAN+rVV10", "program": "dft", "energy_above_hull_meV_per_atom": 0, "magnetic_order": "none"}, "notes_on_the_results": {"notes": ["The undoped crystal's own electrons and holes change the coefficient by 10 μV/K or more up to 10¹⁹ per cm³ at 300 K, up to 10¹⁹ at 600 K and up to 10²⁰ at 900 K, and the second set's often at heavier doping and lower temperature too. Those values, of which some even have their sign reversed, hang on the gap, and on giving electrons and holes the same relaxation time. r²SCAN usually makes a gap too narrow. HSE06 gives these bands a gap of 0.32 eV.", "The bands have a gap of 0.10 eV, against a gap of 0.14 eV without spin–orbit coupling. A narrow gap or an overlap can change much with the method, and these results with it.", "Within 0.3 eV of their top, the valence bands have maxima at Γ (one valley).", "The undoped values hang on the gap, and the coefficient above all on the assumption that electrons and holes have the same relaxation time. At 300, 600 and 900 K the two sets disagree even in its sign, so the bands alone don't settle it.", "A null Seebeck coefficient at one doping is where the Fermi level would lie over 0.5 eV beyond the gap, which wasn't calculated.", "The highest power factor is sought among the dopings of 10¹⁷ to 10²¹ per cm³ that give the coefficient the carriers' own sign, and leave the Fermi level within 0.5 eV of the gap. At 900 K it is still rising at one of those limits. At 600 and 900 K its coefficient is under 100 μV/K in size, so the carriers' own conduction of heat would leave a poor thermoelectric.", "The remaining notes are on the crystal's structure and ground state.", "The crystal's relaxation began in space group P-1 with 6 atoms in the primitive cell, and ended within 0.03 Å of the higher symmetry of space group C2/m.", "In r²SCAN+rVV10, a gap as narrow as this crystal's is often half the real one, or less."]}, "run_times": {"this_property": ["r²SCAN single point, 2 runs (6 atoms): 14 s (72 k-points) and 26 s (300 k-points) on 4 vCPUs.", "r²SCAN single point with band energies (6 atoms, 160 k-points, bands at 470 k-points): 14 s on 16 vCPUs (AMD EPYC).", "r²SCAN single point with band energies, 2 runs (6 atoms, 160 k-points): 16 s (bands at 38 k-points) and 18 s (bands at 45 k-points) on 4 vCPUs (AMD EPYC).", "r²SCAN+SOC single point with band energies, 3 runs (6 atoms, 128 k-points): from 25 s (bands at 266 k-points) to 59 s (bands at 310 k-points) on 16 vCPUs (Intel Xeon), summing to 1.9 min.", "BoltzTraP2, band interpolation and Boltzmann transport (6 atoms, 7 bands, 688 irreducible k-points): 13 s on 4 vCPUs (AMD EPYC).", "BoltzTraP2, band interpolation and search for valleys (6 atoms, 7 bands, 688 irreducible k-points): 9 s on 4 vCPUs (AMD EPYC).", "Together these used 41 vCPU-minutes."]}}